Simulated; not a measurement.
{"formula": "Ti4AlSn", "space_group": "C2/m", "property": "Mössbauer parameters", "of": {"nucleus": "119Sn"}, "method": {"name": "r²SCAN", "program": "dft", "known_error": "In our tests its isomer shifts missed 27 measured ones by 0.12 mm/s on average, and its splittings were typically a quarter off, and too large for tin(II)."}, "notes": ["The parameters are for atoms at rest. Velocities are for the γ ray of 23.87 keV. The splitting has the sign of eQVzz, for the excited level's tabulated quadrupole moment Q of −132 mb (Stone, IAEA, INDC(NDS)-0833, 2021).", "The isomer shift is against CaSnO₃ or SnO₂, from the density at the nucleus by a straight line that is fitted to the measured shifts of 27 sites. How well it ranks similar crystals hasn't been tested.", "Spin–orbit coupling is left out, which can move the gradients at and beside Sn. In our tests it moved some heavy elements' by next to nothing, and Bi's in Bi₂Se₃ by over half."], "values": {"sites": {"Sn": {"isomer_shift_mm_per_s": 1.65, "quadrupole_splitting_mm_per_s": -1.11, "Vzz_1e21_V_per_m2": 13.4, "asymmetry": 0.11, "Vzz_axis": "along b (towards a neighbouring Sn)"}}}, "structure": {"cell": {"a": 9.911, "b": 3.099, "c": 7.336, "beta": 111.71}, "sites": [["Ti", "4i", 0.3312, 0, 0.6719], ["Ti", "4i", 0.3322, 0, 0.1599], ["Al", "2a", 0, 0, 0], ["Sn", "2c", 0, 0, 0.5]], "relaxed_in": "r²SCAN", "starting_structure": "a calculated one from the Alexandria database"}, "ground_state": {"method": "r²SCAN", "program": "dft", "energy_above_hull_meV_per_atom": 69, "magnetic_order": "none"}, "notes_on_the_results": {"notes": ["By Löwdin's projections, Sn's valence shell holds 1.36 s and 3.20 p electrons, of which the p orbital along the axis of Vzz holds 0.94 electrons, and the two across it 1.13 each on average. These counts move charge from anions to cations, so they compare only between sites with like neighbours, and to about 0.03 electron. In our tests an imbalance of under 0.2 electron followed the gradient poorly. In a few test crystals an s electron was worth about +3.6 mm/s of shift, and a p electron −0.4."]}, "run_times": {"this_property": ["r²SCAN single point with electric field gradients, 2 runs (6 atoms): 11 s (2,205 k-points) and 13 s (3,888 k-points) on 16 vCPUs (AMD EPYC).", "r²SCAN single point (6 atoms, 864 k-points): 27 s on 16 vCPUs (AMD EPYC).", "Together these used 14 vCPU-minutes."]}}